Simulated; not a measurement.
{"formula": "Ba2AlZrS5", "space_group": "Cmc2_1", "property": "magnetic ground state among collinear orders", "method": {"name": "r²SCAN+rVV10", "program": "dft", "known_error": "On metals with no moment on V to Ni or in an f shell in our tests, it told rightly whether a magnet has a net moment or is an antiferromagnet in 4 of 7, gave moments to 7 of 18 that have no magnetic order, and made weak magnets' moments several times too large."}, "notes": ["The moments are spins alone, and a site's is that within a sphere whose radius is about 0.4 of its atom's shortest bond.", "The polarisation is averaged over about 0.1 eV."], "caution": "Some of these results are doubtful; see the notes after them.", "structure": {"cell": {"a": 3.906, "b": 17.693, "c": 12.892}, "sites": [["Ba", "4a", 0, 0.1208, 0], ["Ba", "4a", 0, 0.1354, 0.3693], ["Al", "4a", 0, 0.4409, 0.2558], ["Zr", "4a", 0, 0.2065, 0.6623], ["S", "4a", 0, 0.0477, 0.6589], ["S", "4a", 0, 0.2965, 0.0305], ["S", "4a", 0, 0.3158, 0.3052], ["S", "4a", 0, 0.3459, 0.6813], ["S", "4a", 0, 0.5007, 0.4046]], "relaxed_in": "r²SCAN+rVV10", "starting_structure": "a calculated one from the Alexandria database"}, "values": {"magnetic_order": "ferromagnetic", "kind_of_order_is_decided_in_this_method": false, "net_moment_μB_per_formula_unit": 0.4, "magnetisation_T": 0.021, "site_moments_μB": {"Zr": 0.17}, "spin_polarisation_at_fermi_level_percent": 62, "list_of_orders": [{"order": "spins opposed in half of the Zr–Zr pairs at 6.91 Å and all at 9.06 Å", "energy_meV_per_magnetic_atom": -0.5}, {"order": "spins opposed in half of the Zr–Zr pairs at 6.91 Å and none at 9.06 Å", "energy_meV_per_magnetic_atom": -0.5}, {"order": "parallel spins", "energy_meV_per_magnetic_atom": 0}, {"order": "spins opposed in none of the Zr–Zr pairs at 6.91 Å and all at 9.06 Å", "energy_meV_per_magnetic_atom": 0.1}]}, "ground_state": {"method": "r²SCAN+rVV10", "program": "dft", "energy_above_hull_meV_per_atom": 73}, "notes_on_the_results": {"notes": ["By their coarse meshes of k-points, the list's energies can be several meV off.", "The magnetic order is undecided, since the lowest states are too close to rank with confidence. One of them has opposed spins and no net moment, and the values are for another. DFT often gives a metal weak moments that the real one lacks, so this one's may not be real.", "This is the lowest state found from eight collinear starts. The list's distances and energies, per Zr, are from rougher runs with fewer k-points, on the structure relaxed from parallel spins. With the full k-points, and relaxed only where that promised a gain, the best other state lies 0.1 meV per Zr higher. The list leaves out the state without moments, which lies at +15.6."]}}